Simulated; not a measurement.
{"title": "Selective deposition: the packing of a layer of SiMe₃(NMe₂) [(dimethylamino)trimethylsilane] on amorphous Al₂O₃ with 7.2 OH per nm²", "series": [{"series": "Selective deposition: a layer of SiMe₃(NMe₂) [(dimethylamino)trimethylsilane] on each surface", "what_changes": "the surface"}, {"series": "Selective deposition: a layer of each inhibitor on amorphous Al₂O₃ with 7.2 OH per nm²", "what_changes": "the inhibitor"}], "layer": "a layer of SiC₃H₉ from SiMe₃(NMe₂), held by Si–O bonds, in place of some of the face's H", "equation": "SiMe₃(NMe₂) + H* → SiC₃H₉* + C₂H₇N", "notation": "A star marks what is bound to the surface.", "method": {"slab": "The slab was cut from a glass that the learned potential PET-MAD-S 1.6 quenched from the melt, and that r²SCAN+rVV10 relaxed to zero stress. Its lower part is held, and carries three split water molecules. That potential placed the water, and annealed the slab, and r²SCAN+rVV10 then chose among several forms. For this record DFT relaxed all but the 52 held atoms of the slab's 111 (Al₃₆H₁₄O₆₁), in a periodic cell of 10.36 by 10.70 Å at 90° (1.11 nm²) that is 27.5 Å high.", "dft": "Plane-wave PAW DFT, with a cutoff of 540 eV (around which the plane waves fade out), the Γ point alone, Gaussian smearing of 0.01 eV and a dipole correction. Each gas is one molecule in a box, at the same cutoff. Structures were converged on r²SCAN+rVV10's own forces, nearly always to 0.04 eV/Å, and to 0.1 unless a doubt says otherwise, by our optimiser, in which a learned potential only chooses the next point. Each energy is then a single point with a search for lower electronic states, magnetic ones included. The values in HSE06-D3(BJ), optB88-vdW, rev-vdW-DF2 and ωB97M-V are such single points on r²SCAN+rVV10's structures, and not those methods' own minima or saddles.", "form": "Its form is the product of a first reaction on the clean face: exchange of its NMe₂ with the face's O–H.", "search": "Molecules were added one at a time, from 333 starts in all, which the potential PET-MAD (PET-MAD-S 1.6, learned from r²SCAN without spin), with D3(BJ) added, relaxed and ranked. In that search each took the lowest site that was left, and the earlier ones kept theirs, though DFT may have preferred other sites at each coverage. The best were also annealed from 450 K with a second learned potential. At each listed coverage DFT took a few steps from the best few of each search, and relaxed the lowest. A lower packing may exist."}, "known_errors": ["This method's transition states missed our check against measurements: r²SCAN+rVV10 put 18 of 19, mostly of small molecules on silicon and metals, lower against the gas than experiments do, and was off by 0.38 eV on average (76% of their mean size, or 3.7 decades in a rate at 250 °C), and rev-vdW-DF2 by 0.30 eV (59%). A second check judged r²SCAN+rVV10's mean errors by pass marks that we fixed beforehand. Its measurements are mostly of small molecules, and its desorptions mostly of weakly bound ones, near 200 K. The 55 free-energy barriers to desorption from metals were 22% off, mostly too high, which passes, but is no better than guessing one value for all (rev-vdW-DF2 was 30% off, mostly too low, and misses). Without Au and Ag r²SCAN+rVV10's error is 32%, which would miss. The 31 on bare oxides and graphite were 18% off, which passes (rev-vdW-DF2 was 29% off, and misses). The 20 prefactors of desorption were 1.5 decades off, mostly too high, which only just passes, but is no better than guessing one value for all. The 16 free-energy barriers to a first reaction on metals were 26% off, mostly too low, which misses (rev-vdW-DF2 was 26% off, mostly too low, and misses). The 14 free-energy barriers to a layer's decomposition on metals were 51% off, mostly too high, which misses, and is no better than guessing one value for all (rev-vdW-DF2 was 50% off, and misses). The worst was four times too high, in a perfect layer that left its fragments no free site, and 3 more layers gave no value. The 10 chances that a precursor reacts at a collision were 4.2 decades off, too high in 8, which misses, and is no better than guessing one value for all (rev-vdW-DF2 was 4.0 decades off, too high in 8, and misses). About half of those references are our estimates from the dose that saturates a face, whereas the calculation is for its best site. The 12 chances that H₂ or CH₄ reacts at a collision with a metal were 1.6 decades off, too high in 12, which passes (rev-vdW-DF2 was 1.0 decades off, too high in 10, and passes). The 43 full layers' densities were 27% off, which misses. On metals the outcome was right for 42 of 43 molecules that react on heating, and 18 of 27 that leave whole, which misses. Another 5 of its slowest cases hadn't ended. No rate was checked for a precursor of Mo, Ru or Hf, on a native oxide, or for any precursor on a layer.", "Of 30 random early layers that were searched again, twice as hard and from another seed, 28 (nine on conductors) were compared in r²SCAN+rVV10, as the other two had since been given another form. The full layer's count changed in 10 (36%), by one molecule in seven and by two in three, so its density is rough. At the same coverage the mean energy of adding moved by 0.05 eV on average (4% of its mean size), either way. The first molecule's moved by over 0.1 eV in five, and by 0.69 eV (32%) at most.", "This is one patch of 1.1 nm² of one glass, whose sites differ from each other and from other patches'.", "Every molecule takes one form, that of the first on the clean face, and counts only if it lies about as close to the face as that. Later reactions, such as further bonds to the face or cross-links, are left out, as are the barriers to adding each molecule. The cell holds a whole number of molecules, so the density comes in steps of 0.90 per nm². A real layer has disorder and gaps that so small a cell can't show.", "Energies are electronic ones, extrapolated to no smearing, with no zero-point, thermal or entropy terms and no spin–orbit coupling. They hold for this slab and coverage, and the slab's size wasn't varied for this case.", "These are calculated steps on ideal slabs, and no forecast of whether or where a film grows, even where the methods agree. A rule that we built on such steps called 22 of 50 published cases of selective deposition rightly (44%), where always saying “no selectivity” gets 25.", "The Al₂O₃ slab isn't in its lowest form. The values here count from the slab as it was prepared, unless they say otherwise."], "coverages": {"about": "An energy of adding is the equation's, for each molecule that was added since the row before, and is negative where that is favourable. Heights are those of each molecule's top atom above the clean face's four highest heavy atoms. The hidden share and the widest opening (a circle's diameter) are of the molecules' van der Waals spheres, seen from straight above. The spacing is the mean distance to the nearest molecule's foot. Charges are Bader's, for each molecule's largest fragment. All but the energies are r²SCAN+rVV10's.", "in_order": [{"molecules": 0, "per_nm2": 0.0, "protons_on_the_face": {"O–H": 8}, "dipole_e_Å": -0.24, "levels_from_the_vacuum_eV": {"highest_filled": -6.72, "lowest_empty": -2.13}}, {"molecules": 1, "per_nm2": 0.9, "energy_of_adding_eV": {"r²SCAN+rVV10": -1.11, "rev-vdW-DF2": -0.98, "optB88-vdW": -1.13, "HSE06-D3(BJ)": -1.21, "ωB97M-V": -1.12}, "bonds_to_the_face": {"Si–O": {"for_each_molecule": 1.0, "mean_Å": 1.61}}, "heights_Å": [3.8], "spacing_Å": 10.4, "hidden_share": 0.26, "widest_opening_Å": 8.4, "charge_e": 0.83, "protons_on_the_face": {"O–H": 7}, "dipole_e_Å": -0.29, "levels_from_the_vacuum_eV": {"highest_filled": -6.45, "lowest_empty": -2.2}}, {"molecules": 2, "per_nm2": 1.8, "bonds_to_the_face": {"Si–O": {"for_each_molecule": 1.0, "mean_Å": 1.62}}, "heights_Å": [3.4, 3.7], "spacing_Å": 5.4, "hidden_share": 0.54, "widest_opening_Å": 4.9, "charge_e": 0.83, "protons_on_the_face": {"O–H": 6}, "dipole_e_Å": -0.29, "levels_from_the_vacuum_eV": {"highest_filled": -6.54, "lowest_empty": -2.2}}, {"molecules": 3, "per_nm2": 2.7, "is": "the full layer", "bonds_to_the_face": {"Si–O": {"for_each_molecule": 1.0, "mean_Å": 1.63}}, "heights_Å": [3.7, 3.7, 3.9], "spacing_Å": 5.0, "hidden_share": 0.8, "widest_opening_Å": 3.7, "charge_e": 0.83, "protons_on_the_face": {"O–H": 5}, "dipole_e_Å": -0.4, "levels_from_the_vacuum_eV": {"highest_filled": -6.45, "lowest_empty": -2.37}}, {"molecules": 4, "per_nm2": 3.6, "is": "one more than the full layer", "bonds_to_the_face": {"Si–O": {"for_each_molecule": 1.0, "mean_Å": 1.65}}, "heights_Å": [3.5, 3.6, 3.7, 3.9], "spacing_Å": 4.6, "hidden_share": 0.95, "widest_opening_Å": 1.6, "charge_e": 0.84, "protons_on_the_face": {"O–H": 4}, "dipole_e_Å": -0.33, "levels_from_the_vacuum_eV": {"highest_filled": -6.31, "lowest_empty": -2.25}}]}, "full_layer": {"criterion": "By our own criterion the layer is full once further molecules would each gain over 0.5 eV less than the first, on average. That is the least limit that we use.", "molecules": 3, "per_nm2": 2.7, "count_by_each_method_among_the_listed_coverages": {"r²SCAN+rVV10": 3, "rev-vdW-DF2": 3, "optB88-vdW": 3, "HSE06-D3(BJ)": 3, "ωB97M-V": 3}}, "values": [{"quantity": "the energy of adding the first molecule", "eV": {"r²SCAN+rVV10": -1.11, "rev-vdW-DF2": -0.98, "optB88-vdW": -1.13, "HSE06-D3(BJ)": -1.21, "ωB97M-V": -1.12}, "agreement": "The slab's 5 methods with dispersion agree on the sign, and span 0.23 eV, or 21% of r²SCAN+rVV10's value."}, {"quantity": "the mean energy of adding a molecule, up to the full layer", "eV": {"r²SCAN+rVV10": -1.06, "rev-vdW-DF2": -0.95, "optB88-vdW": -1.12, "HSE06-D3(BJ)": -1.16, "ωB97M-V": -1.1}, "agreement": "The slab's 5 methods with dispersion agree on the sign, and span 0.21 eV, or 20% of r²SCAN+rVV10's value."}], "structure": {"about": "The full layer as r²SCAN+rVV10 relaxed it, in Å, without the hydrogens on carbon. The vacuum lies along +z.", "cell_in_the_plane": [[10.36, 0.0], [-0.07, 10.7]], "molecules": ["Si 10.39 3.63 18.45; C 11.20 2.73 19.87; C 11.51 5.01 17.89; C 8.75 4.33 19.03", "Si 3.95 8.57 18.06; C 4.45 10.38 18.23; C 3.01 8.02 19.57; C 5.50 7.52 17.96", "Si 9.17 9.60 18.38; C 10.89 10.30 18.17; C 8.17 10.71 19.50; C 9.27 7.90 19.11"], "atoms_of_the_face_that_they_are_bonded_to": "O 8.43 9.49 16.90; O 10.13 2.59 17.22; O 3.05 8.44 16.71"}, "run_times": ["search for a layer's packing with the learned potential PET-MAD and D3(BJ), 5 runs (124 to 176 atoms): 391 to 644 s each on 32 vCPUs (AMD EPYC).", "r²SCAN+rVV10 relaxation, with the learned potential PET-MAD choosing the steps, 3 runs (111 to 135 atoms): 19 to 88 s each on 16 vCPUs (AMD EPYC).", "r²SCAN+rVV10 single point, with a search for lower electronic states, 7 runs (111 to 159 atoms): 44 to 164 s each on 16 vCPUs (AMD EPYC, Intel Xeon).", "anneals by molecular dynamics, and relaxations with a learned potential, and not DFT, 4 runs (123 to 159 atoms): 129 to 154 s each on one shared H100.", "r²SCAN+rVV10 start of a relaxation, with the learned potential PET-MAD choosing the steps, 20 runs (123 to 159 atoms): 37 to 77 s each on 16 vCPUs (AMD EPYC).", "r²SCAN+rVV10 relaxation of a molecule in the DFT code, with the learned potential PET-MAD choosing the steps, 2 runs (10 to 22 atoms): 31 to 44 s each on 8 vCPUs (AMD EPYC, Intel Xeon).", "r²SCAN+rVV10 single point of a molecule in the DFT code, with a search for lower electronic states, 2 runs (10 to 22 atoms): 29 to 49 s each on 8 vCPUs (AMD EPYC, Intel Xeon).", "search for a layer's weakest molecule with the learned potential PET-MAD and D3(BJ) (150 atoms): 115 s on 16 vCPUs (AMD EPYC).", "rev-vdW-DF2 single point, with a search for lower electronic states, 6 runs (111 to 159 atoms): 27 to 48 s each on 16 vCPUs (AMD EPYC).", "optB88-vdW single point, with a search for lower electronic states, 6 runs (111 to 159 atoms): 27 to 46 s each on 16 vCPUs (AMD EPYC).", "HSE06-D3(BJ) single point, with a search for lower electronic states (111 atoms): 15 s on one H200.", "ωB97M-V single point, with a search for lower electronic states (111 atoms): 19 s on one H200.", "HSE06-D3(BJ) single point, with a search for lower electronic states, 5 runs (123 to 159 atoms): 160 to 179 s each on 16 vCPUs (AMD EPYC).", "ωB97M-V single point, with a search for lower electronic states, 5 runs (123 to 159 atoms): 429 to 558 s each on 16 vCPUs (AMD EPYC).", "rev-vdW-DF2 single point of a molecule in the DFT code, with a search for lower electronic states, 2 runs (10 to 22 atoms): 24 to 26 s each on 8 vCPUs (AMD EPYC).", "optB88-vdW single point of a molecule in the DFT code, with a search for lower electronic states, 2 runs (10 to 22 atoms): 21 to 25 s each on 8 vCPUs (AMD EPYC).", "HSE06-D3(BJ) single point of a molecule in the DFT code, with a search for lower electronic states (22 atoms): 11 s on one H200.", "ωB97M-V single point of a molecule in the DFT code, with a search for lower electronic states (22 atoms): 22 s on one H200.", "HSE06-D3(BJ) single point of a molecule in the DFT code, with a search for lower electronic states (10 atoms): 27 s on 8 vCPUs (AMD EPYC).", "ωB97M-V single point of a molecule in the DFT code, with a search for lower electronic states (10 atoms): 63 s on 8 vCPUs (AMD EPYC)."]}